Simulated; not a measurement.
{"series": "dissociative adsorption, as the cover of the other sites changes (reaction: Sb(CH₃)₃(g) → Sb(CH₃)₂* + CH₃*; crystal: Si; face: (001)-2×1; at the two atoms of one dimer (bare Si and bare Si))", "what_changes": "the cover of the other sites", "about": "These values are gathered from the members' own records, and the series may have further members that aren't given here. A pair of members is compared in the methods that have both. The methods disagree on it if two put it in opposite orders, each by more than any stated margin, and it's otherwise too close to tell if one is within that margin. Signs are counted likewise. A percentage is null where the mean size is within the margin. Agreement between methods doesn't show that they're right.", "quantities": [{"quantity": "the barrier from the lowest earlier minimum on the surface to the saddle, in eV", "methods_and_checks": [{"for": ["Cl"], "about": "Plane-wave PAW DFT on slabs in VASP 6.6.1, with no zero-point terms. A learned potential proposed the structures, r²SCAN+rVV10 converged them, and any other method is a single point on those. This sort of step missed our check against measurements. Against 3 measured activation energies of hydrides' and HCl's sticking on Si(001) and Ge(001), with zero-point terms added and the lowest of our mechanisms for each, r²SCAN+rVV10 was off by 0.33 eV on average (98% of their mean size), and too low in each. On the same structures the error was 0.26 eV (77%) in HSE06-D3(BJ), 0.21 eV (62%) in rev-vdW-DF2, 0.19 eV (57%) in RPBE. An apparent activation energy of sticking is only a rough measure of the saddle's energy from the gas. These checks, and any counts of repeated searches, are from calculations in our DFT code, another code. On our DFT code's structures for 81 cases, VASP's barriers and energies differed from that code's by a mean 0.016 eV in r²SCAN+rVV10 (1.4% of their mean size), by 0.009 eV or less in HSE06-D3(BJ) and RPBE (under 1%), and by 0.031 eV in rev-vdW-DF2 (3%). In the 38 quickest of 64 cases that were repeated whole, r²SCAN+rVV10's values differed by a median 0.013 eV (1%). But three of those searches ended with another path or site, and had values up to fourfold, or 1.5 eV, apart. RPBE has no dispersion term, so can put a state that dispersion binds, as it does a large adsorbed molecule, far too high. The methods' agreement is therefore also counted without it."}, {"for": ["H"], "about": "Plane-wave PAW DFT on slabs in VASP 6.6.1, with no zero-point terms. A learned potential proposed the structures, r²SCAN+rVV10 converged them, and any other method is a single point on those. This sort of step missed our check against measurements. Against 3 measured activation energies of hydrides' and HCl's sticking on Si(001) and Ge(001), with zero-point terms added and the lowest of our mechanisms for each, r²SCAN+rVV10 was off by 0.33 eV on average (98% of their mean size), and too low in each. On the same structures the error was 0.26 eV (77%) in HSE06-D3(BJ), 0.21 eV (62%) in rev-vdW-DF2, 0.19 eV (57%) in RPBE. An apparent activation energy of sticking is only a rough measure of the saddle's energy from the gas. These checks, and any counts of repeated searches, are from calculations in our DFT code, another code. On our DFT code's structures for 81 cases, VASP's barriers and energies differed from that code's by a mean 0.016 eV in r²SCAN+rVV10 (1.4% of their mean size), by 0.009 eV or less in HSE06-D3(BJ) and RPBE (under 1%), and by 0.031 eV in rev-vdW-DF2 (3%). In the 38 quickest of 64 cases that were repeated whole, r²SCAN+rVV10's values differed by a median 0.013 eV (1%). But three of those searches ended with another path or site, and had values up to fourfold, or 1.5 eV, apart. RPBE has no dispersion term, so can put a state that dispersion binds, as it does a large adsorbed molecule, far too high. The methods' agreement is therefore also counted without it. A value “on a cluster” is a hybrid's on the slab, corrected to the named method on a cluster that is cut from it, and so isn't independent of that hybrid's."}], "members": [{"member": "Cl", "note": "Its own record lists a doubt. Its saddle is very loose, or another motion's.", "r²SCAN+rVV10": 1.02, "HSE06-D3(BJ)": 1.14, "rev-vdW-DF2": 0.9, "RPBE": 0.7}, {"member": "H", "r²SCAN+rVV10": 1.45, "HSE06-D3(BJ)": 1.51, "rev-vdW-DF2": 1.31, "RPBE": 1.3, "ωB97M-V on a cluster": 1.5}], "agreement": {"margin": 0.03, "all methods but RPBE and ωB97M-V on a cluster": {"on_each_member's_sign": {"agree": 2, "disagree": 0}, "on_each_pair's_order": {"agree": 1, "disagree": 0}}, "all methods": {"on_each_member's_sign": {"agree": 2, "disagree": 0}, "on_each_pair's_order": {"agree": 1, "disagree": 0}}, "HSE06-D3(BJ) against r²SCAN+rVV10": {"on_each_member's_sign": {"agree": 2, "disagree": 0}, "on_each_pair's_order": {"agree": 1, "disagree": 0}, "mean_difference": 0.09, "mean_absolute_difference_as_percent_of_the_mean_size": 7.3, "mean_absolute_difference_in_changes_between_members_as_percent_of_their_mean_size": 14.0}, "rev-vdW-DF2 against r²SCAN+rVV10": {"on_each_member's_sign": {"agree": 2, "disagree": 0}, "on_each_pair's_order": {"agree": 1, "disagree": 0}, "mean_difference": -0.13, "mean_absolute_difference_as_percent_of_the_mean_size": 10.5, "mean_absolute_difference_in_changes_between_members_as_percent_of_their_mean_size": 4.7}, "RPBE against r²SCAN+rVV10": {"on_each_member's_sign": {"agree": 2, "disagree": 0}, "on_each_pair's_order": {"agree": 1, "disagree": 0}, "mean_difference": -0.235, "mean_absolute_difference_as_percent_of_the_mean_size": 19.0, "mean_absolute_difference_in_changes_between_members_as_percent_of_their_mean_size": 39.5}}}, {"quantity": "the largest rise on the whole way from the reactants to the products, any desorption included, in eV", "methods_and_checks": [{"for": ["Cl"], "about": "Plane-wave PAW DFT on slabs in VASP 6.6.1, with no zero-point terms. A learned potential proposed the structures, r²SCAN+rVV10 converged them, and any other method is a single point on those. This sort of step missed our check against measurements. Against 3 measured activation energies of hydrides' and HCl's sticking on Si(001) and Ge(001), with zero-point terms added and the lowest of our mechanisms for each, r²SCAN+rVV10 was off by 0.33 eV on average (98% of their mean size), and too low in each. On the same structures the error was 0.26 eV (77%) in HSE06-D3(BJ), 0.21 eV (62%) in rev-vdW-DF2, 0.19 eV (57%) in RPBE. An apparent activation energy of sticking is only a rough measure of the saddle's energy from the gas. These checks, and any counts of repeated searches, are from calculations in our DFT code, another code. On our DFT code's structures for 81 cases, VASP's barriers and energies differed from that code's by a mean 0.016 eV in r²SCAN+rVV10 (1.4% of their mean size), by 0.009 eV or less in HSE06-D3(BJ) and RPBE (under 1%), and by 0.031 eV in rev-vdW-DF2 (3%). In the 38 quickest of 64 cases that were repeated whole, r²SCAN+rVV10's values differed by a median 0.013 eV (1%). But three of those searches ended with another path or site, and had values up to fourfold, or 1.5 eV, apart. RPBE has no dispersion term, so can put a state that dispersion binds, as it does a large adsorbed molecule, far too high. The methods' agreement is therefore also counted without it."}, {"for": ["H"], "about": "Plane-wave PAW DFT on slabs in VASP 6.6.1, with no zero-point terms. A learned potential proposed the structures, r²SCAN+rVV10 converged them, and any other method is a single point on those. This sort of step missed our check against measurements. Against 3 measured activation energies of hydrides' and HCl's sticking on Si(001) and Ge(001), with zero-point terms added and the lowest of our mechanisms for each, r²SCAN+rVV10 was off by 0.33 eV on average (98% of their mean size), and too low in each. On the same structures the error was 0.26 eV (77%) in HSE06-D3(BJ), 0.21 eV (62%) in rev-vdW-DF2, 0.19 eV (57%) in RPBE. An apparent activation energy of sticking is only a rough measure of the saddle's energy from the gas. These checks, and any counts of repeated searches, are from calculations in our DFT code, another code. On our DFT code's structures for 81 cases, VASP's barriers and energies differed from that code's by a mean 0.016 eV in r²SCAN+rVV10 (1.4% of their mean size), by 0.009 eV or less in HSE06-D3(BJ) and RPBE (under 1%), and by 0.031 eV in rev-vdW-DF2 (3%). In the 38 quickest of 64 cases that were repeated whole, r²SCAN+rVV10's values differed by a median 0.013 eV (1%). But three of those searches ended with another path or site, and had values up to fourfold, or 1.5 eV, apart. RPBE has no dispersion term, so can put a state that dispersion binds, as it does a large adsorbed molecule, far too high. The methods' agreement is therefore also counted without it. A value “on a cluster” is a hybrid's on the slab, corrected to the named method on a cluster that is cut from it, and so isn't independent of that hybrid's."}], "members": [{"member": "Cl", "note": "Its own record lists a doubt. Its saddle is very loose, or another motion's.", "r²SCAN+rVV10": 1.02, "HSE06-D3(BJ)": 1.14, "rev-vdW-DF2": 0.9, "RPBE": 0.7}, {"member": "H", "r²SCAN+rVV10": 1.45, "HSE06-D3(BJ)": 1.51, "rev-vdW-DF2": 1.31, "RPBE": 1.3, "ωB97M-V on a cluster": 1.5}], "agreement": {"margin": 0.03, "all methods but RPBE and ωB97M-V on a cluster": {"on_each_member's_sign": {"agree": 2, "disagree": 0}, "on_each_pair's_order": {"agree": 1, "disagree": 0}}, "all methods": {"on_each_member's_sign": {"agree": 2, "disagree": 0}, "on_each_pair's_order": {"agree": 1, "disagree": 0}}, "HSE06-D3(BJ) against r²SCAN+rVV10": {"on_each_member's_sign": {"agree": 2, "disagree": 0}, "on_each_pair's_order": {"agree": 1, "disagree": 0}, "mean_difference": 0.09, "mean_absolute_difference_as_percent_of_the_mean_size": 7.3, "mean_absolute_difference_in_changes_between_members_as_percent_of_their_mean_size": 14.0}, "rev-vdW-DF2 against r²SCAN+rVV10": {"on_each_member's_sign": {"agree": 2, "disagree": 0}, "on_each_pair's_order": {"agree": 1, "disagree": 0}, "mean_difference": -0.13, "mean_absolute_difference_as_percent_of_the_mean_size": 10.5, "mean_absolute_difference_in_changes_between_members_as_percent_of_their_mean_size": 4.7}, "RPBE against r²SCAN+rVV10": {"on_each_member's_sign": {"agree": 2, "disagree": 0}, "on_each_pair's_order": {"agree": 1, "disagree": 0}, "mean_difference": -0.235, "mean_absolute_difference_as_percent_of_the_mean_size": 19.0, "mean_absolute_difference_in_changes_between_members_as_percent_of_their_mean_size": 39.5}}}, {"quantity": "the saddle's energy from the gas, in eV", "methods_and_checks": [{"for": ["Cl"], "about": "Plane-wave PAW DFT on slabs in VASP 6.6.1, with no zero-point terms. A learned potential proposed the structures, r²SCAN+rVV10 converged them, and any other method is a single point on those. This sort of step missed our check against measurements. Against 3 measured activation energies of hydrides' and HCl's sticking on Si(001) and Ge(001), with zero-point terms added and the lowest of our mechanisms for each, r²SCAN+rVV10 was off by 0.33 eV on average (98% of their mean size), and too low in each. On the same structures the error was 0.26 eV (77%) in HSE06-D3(BJ), 0.21 eV (62%) in rev-vdW-DF2, 0.19 eV (57%) in RPBE. An apparent activation energy of sticking is only a rough measure of the saddle's energy from the gas. These checks, and any counts of repeated searches, are from calculations in our DFT code, another code. On our DFT code's structures for 81 cases, VASP's barriers and energies differed from that code's by a mean 0.016 eV in r²SCAN+rVV10 (1.4% of their mean size), by 0.009 eV or less in HSE06-D3(BJ) and RPBE (under 1%), and by 0.031 eV in rev-vdW-DF2 (3%). In the 38 quickest of 64 cases that were repeated whole, r²SCAN+rVV10's values differed by a median 0.013 eV (1%). But three of those searches ended with another path or site, and had values up to fourfold, or 1.5 eV, apart. RPBE has no dispersion term, so can put a state that dispersion binds, as it does a large adsorbed molecule, far too high. The methods' agreement is therefore also counted without it."}, {"for": ["H"], "about": "Plane-wave PAW DFT on slabs in VASP 6.6.1, with no zero-point terms. A learned potential proposed the structures, r²SCAN+rVV10 converged them, and any other method is a single point on those. This sort of step missed our check against measurements. Against 3 measured activation energies of hydrides' and HCl's sticking on Si(001) and Ge(001), with zero-point terms added and the lowest of our mechanisms for each, r²SCAN+rVV10 was off by 0.33 eV on average (98% of their mean size), and too low in each. On the same structures the error was 0.26 eV (77%) in HSE06-D3(BJ), 0.21 eV (62%) in rev-vdW-DF2, 0.19 eV (57%) in RPBE. An apparent activation energy of sticking is only a rough measure of the saddle's energy from the gas. These checks, and any counts of repeated searches, are from calculations in our DFT code, another code. On our DFT code's structures for 81 cases, VASP's barriers and energies differed from that code's by a mean 0.016 eV in r²SCAN+rVV10 (1.4% of their mean size), by 0.009 eV or less in HSE06-D3(BJ) and RPBE (under 1%), and by 0.031 eV in rev-vdW-DF2 (3%). In the 38 quickest of 64 cases that were repeated whole, r²SCAN+rVV10's values differed by a median 0.013 eV (1%). But three of those searches ended with another path or site, and had values up to fourfold, or 1.5 eV, apart. RPBE has no dispersion term, so can put a state that dispersion binds, as it does a large adsorbed molecule, far too high. The methods' agreement is therefore also counted without it. A value “on a cluster” is a hybrid's on the slab, corrected to the named method on a cluster that is cut from it, and so isn't independent of that hybrid's."}], "members": [{"member": "Cl", "note": "Its own record lists a doubt. Its saddle is very loose, or another motion's.", "r²SCAN+rVV10": -0.67, "HSE06-D3(BJ)": -0.79, "rev-vdW-DF2": -0.67, "RPBE": 0.21}, {"member": "H", "r²SCAN+rVV10": -0.01, "HSE06-D3(BJ)": -0.23, "rev-vdW-DF2": -0.06, "RPBE": 0.82, "ωB97M-V on a cluster": -0.1}], "agreement": {"margin": 0.03, "all methods but RPBE and ωB97M-V on a cluster": {"on_each_member's_sign": {"agree": 1, "disagree": 0, "too_close_to_tell": 1}, "on_each_pair's_order": {"agree": 1, "disagree": 0}}, "all methods": {"on_each_member's_sign": {"agree": 0, "disagree": 2}, "on_each_pair's_order": {"agree": 1, "disagree": 0}}, "HSE06-D3(BJ) against r²SCAN+rVV10": {"on_each_member's_sign": {"agree": 1, "disagree": 0, "too_close_to_tell": 1}, "on_each_pair's_order": {"agree": 1, "disagree": 0}, "mean_difference": -0.17, "mean_absolute_difference_as_percent_of_the_mean_size": 50.0, "mean_absolute_difference_in_changes_between_members_as_percent_of_their_mean_size": 15.2}, "rev-vdW-DF2 against r²SCAN+rVV10": {"on_each_member's_sign": {"agree": 1, "disagree": 0, "too_close_to_tell": 1}, "on_each_pair's_order": {"agree": 1, "disagree": 0}, "mean_difference": -0.025, "mean_absolute_difference_as_percent_of_the_mean_size": 7.4, "mean_absolute_difference_in_changes_between_members_as_percent_of_their_mean_size": 7.6}, "RPBE against r²SCAN+rVV10": {"on_each_member's_sign": {"agree": 0, "disagree": 1, "too_close_to_tell": 1}, "on_each_pair's_order": {"agree": 1, "disagree": 0}, "mean_difference": 0.855, "mean_absolute_difference_as_percent_of_the_mean_size": 251.5, "mean_absolute_difference_in_changes_between_members_as_percent_of_their_mean_size": 7.6}}}, {"quantity": "the adsorption energy, in eV", "methods_and_checks": [{"for": ["Cl"], "about": "Plane-wave PAW DFT on slabs in VASP 6.6.1, with no zero-point terms. A learned potential proposed the structures, r²SCAN+rVV10 converged them, and any other method is a single point on those. This sort of step missed our check against measurements. Against 3 measured activation energies of hydrides' and HCl's sticking on Si(001) and Ge(001), with zero-point terms added and the lowest of our mechanisms for each, r²SCAN+rVV10 was off by 0.33 eV on average (98% of their mean size), and too low in each. On the same structures the error was 0.26 eV (77%) in HSE06-D3(BJ), 0.21 eV (62%) in rev-vdW-DF2, 0.19 eV (57%) in RPBE. An apparent activation energy of sticking is only a rough measure of the saddle's energy from the gas. These checks, and any counts of repeated searches, are from calculations in our DFT code, another code. On our DFT code's structures for 81 cases, VASP's barriers and energies differed from that code's by a mean 0.016 eV in r²SCAN+rVV10 (1.4% of their mean size), by 0.009 eV or less in HSE06-D3(BJ) and RPBE (under 1%), and by 0.031 eV in rev-vdW-DF2 (3%). In the 38 quickest of 64 cases that were repeated whole, r²SCAN+rVV10's values differed by a median 0.013 eV (1%). But three of those searches ended with another path or site, and had values up to fourfold, or 1.5 eV, apart. RPBE has no dispersion term, so can put a state that dispersion binds, as it does a large adsorbed molecule, far too high. The methods' agreement is therefore also counted without it."}, {"for": ["H"], "about": "Plane-wave PAW DFT on slabs in VASP 6.6.1, with no zero-point terms. A learned potential proposed the structures, r²SCAN+rVV10 converged them, and any other method is a single point on those. This sort of step missed our check against measurements. Against 3 measured activation energies of hydrides' and HCl's sticking on Si(001) and Ge(001), with zero-point terms added and the lowest of our mechanisms for each, r²SCAN+rVV10 was off by 0.33 eV on average (98% of their mean size), and too low in each. On the same structures the error was 0.26 eV (77%) in HSE06-D3(BJ), 0.21 eV (62%) in rev-vdW-DF2, 0.19 eV (57%) in RPBE. An apparent activation energy of sticking is only a rough measure of the saddle's energy from the gas. These checks, and any counts of repeated searches, are from calculations in our DFT code, another code. On our DFT code's structures for 81 cases, VASP's barriers and energies differed from that code's by a mean 0.016 eV in r²SCAN+rVV10 (1.4% of their mean size), by 0.009 eV or less in HSE06-D3(BJ) and RPBE (under 1%), and by 0.031 eV in rev-vdW-DF2 (3%). In the 38 quickest of 64 cases that were repeated whole, r²SCAN+rVV10's values differed by a median 0.013 eV (1%). But three of those searches ended with another path or site, and had values up to fourfold, or 1.5 eV, apart. RPBE has no dispersion term, so can put a state that dispersion binds, as it does a large adsorbed molecule, far too high. The methods' agreement is therefore also counted without it. A value “on a cluster” is a hybrid's on the slab, corrected to the named method on a cluster that is cut from it, and so isn't independent of that hybrid's."}], "members": [{"member": "Cl", "note": "Its own record lists a doubt.", "r²SCAN+rVV10": -1.69, "HSE06-D3(BJ)": -1.94, "rev-vdW-DF2": -1.57, "RPBE": -0.49}, {"member": "H", "r²SCAN+rVV10": -1.46, "HSE06-D3(BJ)": -1.74, "rev-vdW-DF2": -1.36, "RPBE": -0.49, "ωB97M-V on a cluster": -1.59}], "agreement": {"margin": 0.03, "all methods but RPBE and ωB97M-V on a cluster": {"on_each_member's_sign": {"agree": 2, "disagree": 0}, "on_each_pair's_order": {"agree": 1, "disagree": 0}}, "all methods": {"on_each_member's_sign": {"agree": 2, "disagree": 0}, "on_each_pair's_order": {"agree": 0, "disagree": 0, "too_close_to_tell": 1}}, "HSE06-D3(BJ) against r²SCAN+rVV10": {"on_each_member's_sign": {"agree": 2, "disagree": 0}, "on_each_pair's_order": {"agree": 1, "disagree": 0}, "mean_difference": -0.265, "mean_absolute_difference_as_percent_of_the_mean_size": 16.8, "mean_absolute_difference_in_changes_between_members_as_percent_of_their_mean_size": 13.0}, "rev-vdW-DF2 against r²SCAN+rVV10": {"on_each_member's_sign": {"agree": 2, "disagree": 0}, "on_each_pair's_order": {"agree": 1, "disagree": 0}, "mean_difference": 0.11, "mean_absolute_difference_as_percent_of_the_mean_size": 7.0, "mean_absolute_difference_in_changes_between_members_as_percent_of_their_mean_size": 8.7}, "RPBE against r²SCAN+rVV10": {"on_each_member's_sign": {"agree": 2, "disagree": 0}, "on_each_pair's_order": {"agree": 0, "disagree": 0, "too_close_to_tell": 1}, "mean_difference": 1.08, "mean_absolute_difference_as_percent_of_the_mean_size": 68.9, "mean_absolute_difference_in_changes_between_members_as_percent_of_their_mean_size": 100.0}}}, {"quantity": "the reaction energy, in eV", "methods_and_checks": [{"for": ["Cl"], "about": "Plane-wave PAW DFT on slabs in VASP 6.6.1, with no zero-point terms. A learned potential proposed the structures, r²SCAN+rVV10 converged them, and any other method is a single point on those. This sort of step missed our check against measurements. Against 3 measured activation energies of hydrides' and HCl's sticking on Si(001) and Ge(001), with zero-point terms added and the lowest of our mechanisms for each, r²SCAN+rVV10 was off by 0.33 eV on average (98% of their mean size), and too low in each. On the same structures the error was 0.26 eV (77%) in HSE06-D3(BJ), 0.21 eV (62%) in rev-vdW-DF2, 0.19 eV (57%) in RPBE. An apparent activation energy of sticking is only a rough measure of the saddle's energy from the gas. These checks, and any counts of repeated searches, are from calculations in our DFT code, another code. On our DFT code's structures for 81 cases, VASP's barriers and energies differed from that code's by a mean 0.016 eV in r²SCAN+rVV10 (1.4% of their mean size), by 0.009 eV or less in HSE06-D3(BJ) and RPBE (under 1%), and by 0.031 eV in rev-vdW-DF2 (3%). In the 38 quickest of 64 cases that were repeated whole, r²SCAN+rVV10's values differed by a median 0.013 eV (1%). But three of those searches ended with another path or site, and had values up to fourfold, or 1.5 eV, apart. RPBE has no dispersion term, so can put a state that dispersion binds, as it does a large adsorbed molecule, far too high. The methods' agreement is therefore also counted without it."}, {"for": ["H"], "about": "Plane-wave PAW DFT on slabs in VASP 6.6.1, with no zero-point terms. A learned potential proposed the structures, r²SCAN+rVV10 converged them, and any other method is a single point on those. This sort of step missed our check against measurements. Against 3 measured activation energies of hydrides' and HCl's sticking on Si(001) and Ge(001), with zero-point terms added and the lowest of our mechanisms for each, r²SCAN+rVV10 was off by 0.33 eV on average (98% of their mean size), and too low in each. On the same structures the error was 0.26 eV (77%) in HSE06-D3(BJ), 0.21 eV (62%) in rev-vdW-DF2, 0.19 eV (57%) in RPBE. An apparent activation energy of sticking is only a rough measure of the saddle's energy from the gas. These checks, and any counts of repeated searches, are from calculations in our DFT code, another code. On our DFT code's structures for 81 cases, VASP's barriers and energies differed from that code's by a mean 0.016 eV in r²SCAN+rVV10 (1.4% of their mean size), by 0.009 eV or less in HSE06-D3(BJ) and RPBE (under 1%), and by 0.031 eV in rev-vdW-DF2 (3%). In the 38 quickest of 64 cases that were repeated whole, r²SCAN+rVV10's values differed by a median 0.013 eV (1%). But three of those searches ended with another path or site, and had values up to fourfold, or 1.5 eV, apart. RPBE has no dispersion term, so can put a state that dispersion binds, as it does a large adsorbed molecule, far too high. The methods' agreement is therefore also counted without it. A value “on a cluster” is a hybrid's on the slab, corrected to the named method on a cluster that is cut from it, and so isn't independent of that hybrid's."}], "members": [{"member": "Cl", "note": "Its own record lists a doubt.", "r²SCAN+rVV10": -3.08, "HSE06-D3(BJ)": -3.29, "rev-vdW-DF2": -2.9, "RPBE": -1.66}, {"member": "H", "note": "In RPBE another of its products lies lower.", "r²SCAN+rVV10": -3.11, "HSE06-D3(BJ)": -3.33, "rev-vdW-DF2": -2.92, "RPBE": -1.9}], "agreement": {"margin": 0.03, "all methods but RPBE": {"on_each_member's_sign": {"agree": 2, "disagree": 0}, "on_each_pair's_order": {"agree": 0, "disagree": 0, "too_close_to_tell": 1}}, "all methods": {"on_each_member's_sign": {"agree": 2, "disagree": 0}, "on_each_pair's_order": {"agree": 0, "disagree": 0, "too_close_to_tell": 1}}, "HSE06-D3(BJ) against r²SCAN+rVV10": {"on_each_member's_sign": {"agree": 2, "disagree": 0}, "on_each_pair's_order": {"agree": 0, "disagree": 0, "too_close_to_tell": 1}, "mean_difference": -0.215, "mean_absolute_difference_as_percent_of_the_mean_size": 6.9, "mean_absolute_difference_in_changes_between_members_as_percent_of_their_mean_size": null}, "rev-vdW-DF2 against r²SCAN+rVV10": {"on_each_member's_sign": {"agree": 2, "disagree": 0}, "on_each_pair's_order": {"agree": 0, "disagree": 0, "too_close_to_tell": 1}, "mean_difference": 0.185, "mean_absolute_difference_as_percent_of_the_mean_size": 6.0, "mean_absolute_difference_in_changes_between_members_as_percent_of_their_mean_size": null}, "RPBE against r²SCAN+rVV10": {"on_each_member's_sign": {"agree": 2, "disagree": 0}, "on_each_pair's_order": {"agree": 0, "disagree": 0, "too_close_to_tell": 1}, "mean_difference": 1.31, "mean_absolute_difference_as_percent_of_the_mean_size": 42.5, "mean_absolute_difference_in_changes_between_members_as_percent_of_their_mean_size": null}}}]}